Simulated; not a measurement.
{"material": "amorphous SiO₂/largely crystalline HfO₂ with an oxide layer of 50% Lu and 50% P", "family": "dipole layers between amorphous silica and largely crystalline hafnia", "design": {"dopant": "P", "codopant": "Lu", "share": 50}, "added_cations_1e14_per_cm2": {"Lu": 3.63, "P": 3.63}, "method": "Learned potentials made this structure. NEP89 quenched the two films, and PET-MAD relaxed them, and then, with every mass set to 25 u, melted the middle of the stack at 5000 K, held it at 3200 K for 4.5 ps, cooled it to 1400 K in 9 ps and then to 100 K, and relaxed it. r²SCAN at 500 eV (PAW, Γ point, dipole correction) then relaxed it for up to 12 steps, towards 0.12 eV/Å. Atoms tagged 0 stayed where the potentials put them, and those tagged 2 moved as one body. The undoped stacks' and crystalline oxides' values were calculated beforehand in the DFT code, with the same PAW files. A threshold shift is the vacuum step of a blank, which is the same stack with a layer of HfO₂, less this stack's. In trials with P alone, no chain of bonds joined the silica to the hafnia in 3 of 16 cells. The shift of such a cell is that of two separate faces with the oxide between them, and not of a bonded gate stack.", "check_against_measurements": "This method missed its check: for six elements, differences between mean shifts were 0.32 V off, where 0.25 was allowed and predicting no change gives 0.44. That supports a large change's direction, and not its size. The other quantities are unchecked. No measured shift was compared for Lu. No measured shift was compared for P.", "limits": "There is no silicon channel, gate metal or fixed charge, and the layer was put at the interface by hand. The potentials have no explicit long-range electrostatics. PET-MAD's energies favour large dipoles more than r²SCAN's do, so it probably exaggerates differences between layers. The slab's free faces can set its gap. The melt's height is fixed by an assumed volume for each oxide, which the added thickness mostly repeats.", "note": "This is one small glass. Its step scatters from glass to glass by 0.6 to 1.2 V, depending on the layer, so only the mean of many is a prediction. A state's shares are as the DFT code divides it among the atoms, and another division would give other shares.", "zero_of_the_shifts": "The blank only adds HfO₂ to HfO₂, which should shift nothing, yet its vacuum step lies 0.26 ± 0.05 V from that of the stack with no layer, for an unknown cause. So the zero of these shifts is unsure by about that much, and those from the blank were mostly more negative than the measured ones.", "threshold_shift_of_all_cells_V": {"mean": -0.295, "standard_error": 0.094, "cells": 126, "mean_from_the_stack_with_no_layer": -0.034}, "r2SCAN": {"vacuum_step_hafnia_less_silica_eV": -2.056, "slab_gap_eV": 3.936, "highest_filled_state_shares": {"O": 0.94, "Si": 0.0, "Hf": 0.05, "Lu": 0.0, "P": 0.0}, "lowest_empty_state_shares": {"O": 0.42, "Si": 0.0, "Hf": 0.57, "Lu": 0.0, "P": 0.0}, "threshold_shift_V": 0.16, "largest_force_left_eV_per_angstrom": 0.076, "dopants": {"Lu": {"effective_coordination_number": 4.71, "oxygen_bond_angstrom": 2.157, "share_of_its_oxygens_on_Si": 0.55, "share_of_its_oxygens_on_Hf": 0.5}, "P": {"effective_coordination_number": 3.96, "oxygen_bond_angstrom": 1.539, "share_of_its_oxygens_on_Si": 0.19, "share_of_its_oxygens_on_Hf": 0.69}}, "Si_O_Si_bridges": 41, "oxygens_on_one_Si": 14, "O_O_bonds": 0}, "structure_from_the_learned_potentials": {"cell_angstrom": [10.5, 10.5, 30.0], "elements": "O O O O Si Si O Si Si Si Si O O Si O O O O Si O O O Si O O O Si Si O Si Si Si Si O O O O Si O O O Si O Si O O O O Si O O O O O O Si Si O Si O O O O O Si O O O O Si O O Hf O O O O O O O O O O O O O O Hf O Hf O Hf O O Hf O O O O O Hf Hf O Hf O O O O O Hf O Hf Hf Hf O Hf O Hf O Hf O O O O O O Hf Hf Hf O Hf O O O Hf Hf Hf O O O O Hf Hf O O Lu O Lu O O O Lu O P O O O O O O O Lu P O P O O P", "tags": "111001101011111101001001001001000101011101111011100000110100111010100101112111121122211222112212121121212222222112221212121211122212112121121112111111111111111111111111", "positions_angstrom": [[1.839, 3.861, 11.146], [3.346, 7.863, 18.311], [2.948, 5.324, 13.176], [1.158, 9.436, 7.413], [10.282, 9.322, 8.219], [6.929, 6.112, 12.375], [5.588, 7.632, 15.047], [3.871, 9.848, 6.727], [2.814, 3.876, 12.439], [7.702, 5.45, 6.679], [3.56, 0.342, 9.571], [4.142, 6.956, 10.932], [1.026, 6.306, 10.832], [2.17, 1.412, 14.2], [5.04, 9.093, 13.0], [5.512, 1.124, 12.95], [6.388, 6.367, 6.48], [1.66, 9.098, 11.82], [8.786, 3.986, 9.072], [4.925, 8.612, 6.557], [10.296, 4.42, 9.432], [4.45, 1.598, 9.049], [5.206, 7.167, 7.24], [4.971, 3.246, 14.581], [5.641, 7.363, 8.805], [8.546, 9.056, 5.639], [4.431, 0.03, 12.51], [4.771, 2.083, 7.536], [7.656, 3.997, 5.944], [1.202, 4.925, 10.06], [1.164, 9.407, 5.801], [3.706, 4.853, 8.136], [9.131, 0.048, 6.042], [4.843, 4.932, 9.307], [3.899, 6.18, 7.2], [8.161, 3.569, 10.512], [9.299, 10.493, 7.672], [8.273, 3.644, 12.11], [9.035, 10.391, 16.042], [3.077, 0.389, 13.336], [9.624, 7.906, 7.759], [0.984, 10.147, 10.844], [2.151, 2.867, 13.535], [10.008, 1.297, 12.962], [4.296, 10.329, 10.924], [0.422, 7.996, 5.393], [2.031, 0.613, 10.031], [6.687, 6.14, 10.81], [5.272, 6.351, 10.005], [3.931, 3.467, 7.304], [6.352, 2.299, 7.403], [4.395, 0.877, 6.492], [0.125, 0.099, 5.336], [2.744, 9.601, 5.543], [7.924, 5.668, 15.988], [5.4, 2.745, 13.134], [9.46, 7.758, 6.123], [10.496, 0.733, 11.576], [7.792, 2.586, 6.75], [8.871, 6.288, 5.903], [6.914, 3.143, 12.728], [9.508, 2.828, 12.781], [8.388, 5.261, 12.642], [8.246, 1.367, 5.76], [6.221, 8.466, 13.863], [8.867, 2.793, 7.961], [4.275, 3.254, 12.045], [2.251, 5.004, 8.834], [7.91, 5.144, 8.284], [1.888, 6.111, 15.934], [3.472, 9.816, 8.315], [10.499, 9.402, 9.79], [2.397, 2.991, 17.334], [1.304, 8.028, 19.46], [1.428, 9.491, 24.661], [7.393, 0.475, 19.609], [5.571, 8.759, 20.448], [9.664, 0.545, 18.425], [7.546, 6.107, 18.458], [6.67, 5.992, 24.664], [2.999, 9.456, 21.056], [9.439, 4.046, 19.418], [1.742, 7.74, 22.845], [9.485, 9.496, 24.612], [9.482, 6.0, 24.619], [6.46, 8.496, 17.87], [0.368, 2.191, 20.692], [5.523, 0.743, 24.233], [4.272, 4.25, 22.651], [8.114, 5.996, 23.142], [8.284, 9.2, 21.121], [7.934, 10.028, 17.919], [4.272, 0.743, 22.646], [6.998, 4.245, 22.848], [0.562, 4.285, 20.447], [6.997, 0.744, 22.848], [2.323, 4.089, 19.14], [4.228, 6.003, 24.61], [4.792, 0.674, 19.175], [1.3, 6.653, 17.401], [5.526, 4.244, 24.236], [5.98, 1.293, 20.712], [6.996, 7.745, 22.851], [4.807, 8.079, 16.824], [1.745, 0.743, 22.844], [9.524, 0.744, 22.658], [9.484, 2.494, 24.613], [6.671, 9.495, 24.664], [1.743, 4.247, 22.839], [2.86, 9.492, 23.128], [4.229, 9.495, 24.601], [9.382, 0.851, 20.492], [3.896, 7.752, 20.525], [0.28, 0.742, 24.239], [9.524, 4.247, 22.659], [5.522, 7.744, 24.237], [4.33, 2.18, 17.302], [0.28, 4.243, 24.24], [5.772, 5.576, 13.261], [0.278, 7.741, 24.243], [0.311, 9.965, 20.732], [1.426, 5.989, 24.662], [2.92, 5.96, 21.064], [1.427, 2.496, 24.656], [8.745, 0.402, 13.546], [1.971, 1.135, 18.343], [7.577, 4.346, 19.819], [2.863, 5.994, 23.131], [8.112, 9.494, 23.14], [4.23, 2.495, 24.6], [4.011, 4.365, 20.454], [6.671, 2.494, 24.66], [5.73, 3.222, 20.176], [8.828, 8.389, 18.926], [8.114, 2.494, 23.139], [7.05, 7.625, 19.876], [2.862, 2.496, 23.126], [5.254, 6.082, 19.982], [7.902, 2.401, 21.045], [9.525, 7.741, 22.658], [0.15, 6.142, 20.755], [10.063, 8.077, 20.61], [0.608, 0.718, 16.963], [4.272, 7.743, 22.648], [7.027, 3.949, 17.751], [2.44, 7.172, 11.989], [2.382, 1.341, 15.777], [9.199, 6.423, 14.485], [0.565, 0.98, 14.153], [3.191, 2.546, 21.07], [5.568, 5.859, 16.869], [2.088, 0.777, 20.397], [9.418, 8.562, 14.408], [7.011, 5.375, 17.196], [6.455, 0.801, 17.228], [0.655, 6.151, 14.913], [7.336, 7.585, 13.029], [2.594, 4.652, 16.14], [4.365, 10.079, 16.908], [0.502, 2.663, 16.898], [7.119, 9.585, 14.685], [4.509, 5.274, 14.851], [1.772, 7.99, 18.045], [7.866, 6.054, 20.96], [4.969, 0.834, 17.616], [1.376, 9.15, 17.164], [3.189, 7.061, 15.665], [8.65, 9.832, 14.652]]}, "structure_after_r2SCAN": {"cell_angstrom": [10.5, 10.5, 30.0], "elements": "O O O O Si Si O Si Si Si Si O O Si O O O O Si O O O Si O O O Si Si O Si Si Si Si O O O O Si O O O Si O Si O O O O Si O O O O O O Si Si O Si O O O O O Si O O O O Si O O Hf O O O O O O O O O O O O O O Hf O Hf O Hf O O Hf O O O O O Hf Hf O Hf O O O O O Hf O Hf Hf Hf O Hf O Hf O Hf O O O O O O Hf Hf Hf O Hf O O O Hf Hf Hf O O O O Hf Hf O O Lu O Lu O O O Lu O P O O O O O O O Lu P O P O O P", "tags": "111001101011111101001001001001000101011101111011100000110100111010100101112111121122211222112212121121212222222112221212121211122212112121121112111111111111111111111111", "positions_angstrom": [[1.728, 3.818, 11.138], [3.068, 7.833, 18.341], [2.816, 5.259, 13.185], [1.158, 9.436, 7.413], [10.282, 9.322, 8.219], [6.796, 6.051, 12.406], [5.36, 7.598, 15.083], [3.871, 9.848, 6.727], [2.657, 3.807, 12.456], [7.702, 5.45, 6.679], [3.536, 0.354, 9.568], [4.122, 6.939, 10.935], [1.028, 6.297, 10.833], [1.996, 1.367, 14.239], [4.88, 9.04, 13.017], [5.395, 1.066, 13.046], [6.388, 6.367, 6.48], [1.651, 9.111, 11.801], [8.786, 3.986, 9.072], [4.925, 8.612, 6.557], [10.284, 4.442, 9.406], [4.45, 1.598, 9.049], [5.206, 7.167, 7.24], [4.878, 3.234, 14.595], [5.641, 7.363, 8.805], [8.546, 9.056, 5.639], [4.299, 0.005, 12.555], [4.771, 2.083, 7.536], [7.656, 3.997, 5.944], [1.185, 4.921, 10.044], [1.164, 9.407, 5.801], [3.706, 4.853, 8.136], [9.131, 0.048, 6.042], [4.841, 4.928, 9.307], [3.899, 6.18, 7.2], [8.16, 3.556, 10.509], [9.299, 10.493, 7.672], [8.143, 3.576, 12.109], [8.824, 10.379, 16.044], [2.95, 0.364, 13.399], [9.624, 7.906, 7.759], [0.958, 10.154, 10.827], [1.96, 2.816, 13.552], [9.868, 1.19, 12.965], [4.224, 10.362, 10.957], [0.422, 7.996, 5.393], [1.995, 0.622, 10.005], [6.646, 6.12, 10.834], [5.254, 6.35, 9.997], [3.931, 3.467, 7.304], [6.352, 2.299, 7.403], [4.395, 0.877, 6.492], [0.125, 0.099, 5.336], [2.744, 9.601, 5.543], [7.652, 5.597, 16.06], [5.262, 2.692, 13.147], [9.46, 7.758, 6.123], [10.455, 0.712, 11.584], [7.792, 2.586, 6.75], [8.871, 6.288, 5.903], [6.728, 3.108, 12.609], [9.305, 2.704, 12.831], [8.235, 5.175, 12.708], [8.246, 1.367, 5.76], [6.041, 8.401, 13.902], [8.867, 2.793, 7.961], [4.102, 3.146, 12.08], [2.251, 5.004, 8.834], [7.91, 5.144, 8.284], [1.675, 6.045, 15.964], [3.472, 9.816, 8.315], [10.478, 9.39, 9.793], [2.135, 2.947, 17.37], [0.987, 7.978, 19.467], [1.112, 9.452, 24.707], [7.123, 0.422, 19.624], [5.253, 8.73, 20.482], [9.4, 0.492, 18.453], [7.267, 6.078, 18.519], [6.355, 5.953, 24.71], [2.684, 9.4, 21.1], [9.141, 4.03, 19.492], [1.427, 7.701, 22.89], [9.17, 9.456, 24.658], [9.166, 5.961, 24.665], [6.175, 8.47, 17.916], [0.061, 2.141, 20.723], [5.207, 0.704, 24.279], [3.957, 4.211, 22.697], [7.799, 5.957, 23.188], [7.966, 9.136, 21.162], [7.674, 9.986, 17.922], [3.957, 0.704, 22.692], [6.683, 4.206, 22.894], [0.271, 4.246, 20.509], [6.682, 0.705, 22.894], [2.035, 4.053, 19.169], [3.913, 5.964, 24.655], [4.53, 0.643, 19.198], [1.065, 6.592, 17.421], [5.211, 4.205, 24.282], [5.715, 1.235, 20.728], [6.681, 7.705, 22.897], [4.539, 8.046, 16.848], [1.43, 0.704, 22.89], [9.209, 0.705, 22.704], [9.169, 2.455, 24.659], [6.356, 9.455, 24.71], [1.428, 4.208, 22.884], [2.545, 9.453, 23.174], [3.914, 9.456, 24.647], [9.094, 0.803, 20.517], [3.592, 7.706, 20.565], [-0.036, 0.703, 24.285], [9.208, 4.208, 22.705], [5.207, 7.704, 24.283], [4.077, 2.147, 17.338], [-0.035, 4.204, 24.286], [5.604, 5.542, 13.261], [-0.038, 7.702, 24.288], [0.009, 9.909, 20.794], [1.111, 5.95, 24.708], [2.613, 5.91, 21.113], [1.112, 2.457, 24.701], [8.63, 0.213, 13.49], [1.693, 1.093, 18.379], [7.278, 4.308, 19.877], [2.548, 5.955, 23.177], [7.797, 9.455, 23.186], [3.914, 2.456, 24.646], [3.706, 4.322, 20.491], [6.356, 2.455, 24.706], [5.422, 3.168, 20.235], [8.539, 8.363, 18.965], [7.799, 2.455, 23.185], [6.749, 7.612, 19.921], [2.546, 2.456, 23.172], [4.941, 6.049, 20.027], [7.601, 2.346, 21.088], [9.21, 7.702, 22.704], [-0.135, 6.1, 20.83], [9.764, 8.026, 20.649], [0.34, 0.684, 16.988], [3.956, 7.704, 22.694], [6.733, 3.913, 17.83], [2.42, 7.165, 12.01], [2.158, 1.319, 15.825], [8.972, 6.315, 14.563], [0.4, 0.899, 14.18], [2.84, 2.528, 21.118], [5.299, 5.831, 16.93], [1.788, 0.732, 20.436], [9.24, 8.45, 14.543], [6.733, 5.337, 17.267], [6.185, 0.742, 17.241], [0.441, 6.037, 14.95], [7.182, 7.513, 13.108], [2.399, 4.598, 16.178], [4.083, 10.039, 16.937], [0.245, 2.628, 16.918], [6.947, 9.518, 14.723], [4.333, 5.238, 14.862], [1.495, 7.942, 18.065], [7.562, 6.028, 21.007], [4.7, 0.792, 17.634], [1.099, 9.096, 17.177], [2.95, 7.022, 15.678], [8.483, 9.743, 14.678]]}, "run_times": ["melt and quench of 2 cells with the learned potential PET-MAD, 64 runs (168 atoms): 2,691 to 5,800 s each on 4 vCPUs (AMD EPYC, Intel Xeon).", "r²SCAN relaxation, 128 runs (168 atoms): 142 to 1,393 s each on 16 vCPUs (AMD EPYC, Intel Xeon).", "HSE06 single point, 4 runs (168 atoms): 432 to 876 s each on 16 vCPUs (AMD EPYC, Intel Xeon)."]}